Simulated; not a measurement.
{"formula": "C16H18Cu3N2O18P4", "space_group": "P-1", "property": "Bader charges", "method": {"name": "r²SCAN+rVV10, with Bader's analysis of the density", "program": "our DFT code", "known_error": "In our tests on over 100 crystals, our DFT code's and VASP's mean charges of an element differed by 0.01 e in the median, and by about 0.3 e at most, in perchlorates, where our DFT code's match a calculation with all the electrons."}, "notes": ["Sites are numbered by element in the order of the structure's list, and are given only where an element's atoms differ by 0.05 e or more.", "A Bader charge is not an oxidation state: in a salt it's usually smaller, and in an alloy it also counts how the atoms share the space.", "Our own script averages the atoms' charges, and gives any maximum of the density on a bond between two like atoms of a non-metal or metalloid to those atoms.", "The remaining notes are on the crystal's structure and ground state.", "r²SCAN binds monovalent Cu in oxides too weakly against divalent Cu and the metal, by about 0.1 eV for each Cu atom in our test against measurement. So it makes Cu₂O unstable against CuO and Cu, though the real one is stable.", "Without a U, the gap in r²SCAN+rVV10 of a compound with moments on an open d shell can be several times too narrow.", "r²SCAN+rVV10 can choose the wrong magnetic order, or give one to a crystal that really has none."], "values": {"mean_charges_e": {"N": -1.36, "H": 0.28, "Cu": 1.27, "C": 0.27, "P": 3.62, "O": -1.39}, "charges_of_unlike_sites_e": {"H1": 0.67, "H2": 0.63, "H3": 0.53, "H4": 0.16, "H5": 0.21, "H6": 0.04, "H7": 0.09, "H8": 0.11, "H9": 0.11, "C1": -0.62, "C2": 0.47, "C3": 0.48, "C4": 0.01, "C5": 0.02, "C6": 0.03, "C7": 1.74, "C8": 0.0, "O1": -1.49, "O2": -1.49, "O3": -1.47, "O4": -1.53, "O5": -1.46, "O6": -1.47, "O7": -1.17, "O8": -1.2, "O9": -1.19}, "mean_basin_volumes_Å3": {"N": 14.3, "H": 4.3, "Cu": 11.7, "C": 9.0, "P": 3.5, "O": 15.9}}, "structure": {"cell": {"a": 8.286, "b": 8.754, "c": 9.615, "alpha": 109.36, "beta": 100.13, "gamma": 108.46}, "sites": [["N", "2i", 0.2433, 0.5332, 0.1084], ["H", "2i", 0.1286, 0.5056, 0.6126], ["H", "2i", 0.1528, 0.8949, 0.4765], ["H", "2i", 0.157, 0.4098, 0.0922], ["H", "2i", 0.2098, 0.6483, 0.3216], ["H", "2i", 0.2823, 0.43, 0.8956], ["H", "2i", 0.3506, 0.9708, 0.922], ["H", "2i", 0.4236, 0.8638, 0.7698], ["H", "2i", 0.4246, 0.9504, 0.3728], ["H", "2i", 0.4918, 0.2824, 0.0644], ["Cu", "1a", 0, 0, 0], ["Cu", "2i", 0.2739, 0.2444, 0.5227], ["C", "2i", 0.1905, 0.9022, 0.6897], ["C", "2i", 0.279, 0.673, 0.2406], ["C", "2i", 0.3214, 0.5483, 0], ["C", "2i", 0.3735, 0.9663, 0.8126], ["C", "2i", 0.4002, 0.8379, 0.2682], ["C", "2i", 0.4459, 0.71, 0.0244], ["C", "2i", 0.4842, 0.4402, 0.4154], ["C", "2i", 0.4897, 0.8584, 0.1605], ["P", "2i", 0.0328, 0.7084, 0.7029], ["P", "2i", 0.0955, 0.071, 0.7282], ["O", "2i", 0.0097, 0.2262, 0.1457], ["O", "2i", 0.0992, 0.0119, 0.3765], ["O", "2i", 0.1131, 0.1374, 0.9009], ["O", "2i", 0.1248, 0.3898, 0.4444], ["O", "2i", 0.1327, 0.5864, 0.7173], ["O", "2i", 0.2098, 0.2228, 0.6979], ["O", "2i", 0.2139, 0.8502, 0.5409], ["O", "2i", 0.3979, 0.2768, 0.3704], ["O", "2i", 0.4527, 0.4846, 0.6654]], "relaxed_in": "r²SCAN+rVV10", "starting_structure": "a measured one from the Crystallography Open Database"}, "ground_state": {"method": "r²SCAN+rVV10", "program": "our DFT code", "energy_above_hull_meV_per_atom": 210, "magnetic_order": "antiferromagnetic"}, "notes_on_the_results": {"notes": ["The remaining notes are on the crystal's structure and ground state.", "Its volume ends 5% smaller than in the measured structure from which it began. The calculation leaves out thermal and zero-point expansion."]}, "run_times": {"this_property": ["Our DFT code, r²SCAN+rVV10 single point with Bader charges (122 atoms, 40 k-points, spin-polarised): 5.4 min on 16 vCPUs (AMD EPYC)."]}}